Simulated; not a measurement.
{"formula": "Tl2CaBr4", "space_group": "Pbam", "property": "electric field gradients and quadrupole couplings", "method": {"name": "r²SCAN+rVV10", "program": "dft", "known_error": "In our tests on 74 crystals, 83 quadrupole couplings of various elements lay typically 10% from the measured ones, and within 25% four times in five, though small ones can be far off."}, "notes": ["The gradients are for atoms at rest. Vzz is the tensor's principal value of largest size. A coupling is the size of eQVzz/h, for the isotope's tabulated quadrupole moment Q (Stone, IAEA, INDC(NDS)-0833, 2021). A site's number counts its element's sites in the structure's order.", "Spin–orbit coupling is left out, which can move the gradients at and beside Tl. In our tests it moved some heavy elements' by next to nothing, and Bi's in Bi₂Se₃ by over half.", "We haven't compared a gradient at Tl with measurement, so the known error doesn't cover it.", "The remaining notes are on the crystal's structure and ground state.", "Without spin–orbit coupling, the gap in r²SCAN+rVV10 of a halide of Tl or Pb is typically about 10% too narrow.", "With spin–orbit coupling a gap in r²SCAN+rVV10 is usually too narrow, so it needn't be nearer the real one than the gap without."], "caution": "Some of these results are doubtful; see the notes after them.", "values": {"sites": {"Tl": {"Vzz_1e21_V_per_m2": 6.36, "asymmetry": 0.87}, "Ca": {"Vzz_1e21_V_per_m2": 1.18, "asymmetry": 0.79, "isotope": "43Ca", "quadrupole_coupling_size_MHz": 1.16, "highest_NQR_line_MHz": 0.232}, "Br1": {"Vzz_1e21_V_per_m2": -2.28, "asymmetry": 0.15, "Vzz_axis": "along b", "isotope": "79Br", "quadrupole_coupling_size_MHz": 17.0, "highest_NQR_line_MHz": 8.55}, "Br2": {"Vzz_1e21_V_per_m2": -3.25, "asymmetry": 0.94, "Vzz_axis": "towards a neighbouring Ca", "isotope": "79Br", "quadrupole_coupling_size_MHz": 24.2, "highest_NQR_line_MHz": 13.8}}}, "structure": {"cell": {"a": 8.436, "b": 12.853, "c": 4.384}, "sites": [["Tl", "4g", 0.0841, 0.3235, 0], ["Ca", "2b", 0, 0, 0.5], ["Br", "4g", 0.2108, 0.0603, 0], ["Br", "4h", 0.1342, 0.7966, 0.5]], "relaxed_in": "r²SCAN+rVV10", "starting_structure": "a guess, made by putting other elements into another crystal's structure, and relaxing or resizing it with learned potentials"}, "ground_state": {"method": "r²SCAN+rVV10", "program": "dft", "energy_above_hull_meV_per_atom": 14, "magnetic_order": "none"}, "notes_on_the_results": {"notes": ["By Löwdin's projections, Br1's p orbital along the axis of Vzz holds 1.82 electrons, and the two across it 1.83 each on average; Br2's p orbital along the axis of Vzz holds 1.84 electrons, and the two across it 1.78 each on average. These counts move charge from anions to cations, so they compare only between sites with like neighbours, and to about 0.03 electron. In our tests an imbalance of under 0.2 electron followed the gradient poorly.", "Where the asymmetry is near 1, Vzz's sign and axis say little."]}, "run_times": {"this_property": ["r²SCAN+rVV10 single point with electric field gradients (14 atoms, 72 k-points): 38 s on 4 vCPUs (Intel Xeon).", "r²SCAN+rVV10 single point (14 atoms, 72 k-points): 50 s on 4 vCPUs (Intel Xeon).", "Together these used 5.9 vCPU-minutes."]}}